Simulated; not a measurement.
{"formula": "InSn2Bi", "space_group": "P4/mmm", "property": "orbital make-up of the electronic states", "method": {"name": "r²SCAN+rVV10, with Löwdin's projections of the states", "program": "our DFT code", "known_error": "In our tests on 61 crystals, our DFT code and VASP agreed within 0.05 eV on a centre and 1 point on a share nine times in ten, but another choice of orbitals often changes a share by 10 to 60% of itself, and typically moves a centre by 0.1 eV, or by 0.3 for an early metal's d and 0.7 for a metal's p."}, "notes": ["Our DFT code projects the states on free atoms' orbitals, made orthogonal by Löwdin's method, and our own script averages over energy, so counts and shares are approximate.", "A shell's centre is the mean energy of the middle 80% of its filled states, over all its element's atoms, and its marks are the means around their 10% and 90% points. Its count includes its share of the bonds, so a formally empty shell has one too.", "Energies are from the Fermi level, and states are counted down to −17 eV. A shell may have gaps between its marks, so its centre is a mean and needn't be a level. Weight in a distant band can pull a mark far out, and the centre too.", "Densities of states are of both spins, and are converged to about 5%, except beside narrow peaks and in dips. Those at the Fermi level are averaged over about 0.1 eV, so beside a steep edge they take in its tail.", "The rest of the states lies in shells that aren't named, such as most elements' outer s, or in no orbital, as between the atoms.", "These states are calculated without spin–orbit coupling, which would split Bi 6p, In 5p and Sn 5p."], "caution": "The crystal's structure or ground state is in some doubt; see the notes after the results.", "values": {"filled_shells": {"In 5s": {"electrons_per_atom": 1.5, "centre_eV": -4.34, "lower_mark_eV": -8.0, "upper_mark_eV": -0.9}, "In 5p": {"electrons_per_atom": 1.6, "centre_eV": null, "lower_mark_eV": null, "upper_mark_eV": -0.8}, "Sn 5s": {"electrons_per_atom": 1.7, "centre_eV": -6.52, "lower_mark_eV": -9.3, "upper_mark_eV": -1.8}, "Sn 5p": {"electrons_per_atom": 2.2, "centre_eV": -3.25, "lower_mark_eV": -8.7, "upper_mark_eV": -0.6}, "Bi 6s": {"electrons_per_atom": 1.8, "centre_eV": -10.79, "lower_mark_eV": -12.2, "upper_mark_eV": -4.7}, "Bi 6p": {"electrons_per_atom": 3.0, "centre_eV": -3.04, "lower_mark_eV": -7.6, "upper_mark_eV": -0.6}}, "states_at_the_fermi_level_per_eV_per_atom": 0.39, "mean_states_per_eV_per_atom_in_ranges_from_the_fermi_level": {"−1.5 to 0 eV": 0.5, "−0.3 to 0 eV": 0.35, "0 to 0.3 eV": 0.51, "0 to 1.5 eV": 0.55}, "shares_at_the_fermi_level_percent": {"Sn 5p": 43, "Bi 6p": 27, "In 5p": 11, "In 5s": 8, "Sn 5s": 6, "Bi 6s": 1, "the rest": 4}, "states_at_the_fermi_level_per_eV_per_atom_of_its_element": {"In 5s": 0.12, "In 5p": 0.17, "Sn 5s": 0.05, "Sn 5p": 0.34, "Bi 6s": 0.022, "Bi 6p": 0.43}}, "structure": {"cell": {"a": 4.809, "c": 4.833}, "sites": [["In", "1a", 0, 0, 0], ["Sn", "2e", 0, 0.5, 0.5], ["Bi", "1c", 0.5, 0.5, 0]], "relaxed_in": "r²SCAN+rVV10", "starting_structure": "a calculated one from the Alexandria database"}, "ground_state": {"method": "r²SCAN+rVV10", "program": "our DFT code", "energy_above_hull_meV_per_atom": 162, "magnetic_order": "none"}, "notes_on_the_results": {"notes": ["Part of In 5p lies far down, among the s bands, which pull its lower mark down to −10.8 eV, and can pull its centre too, which comes out at −4.35 eV, so neither is given as a value.", "Within 1.5 eV of the Fermi level the density of states, per eV and atom and averaged over about 0.1 eV, is highest (0.74) at +1.35 eV. Within 1.5 eV of the Fermi level it is lowest (0.31) at −0.10 eV.", "The remaining notes are on the crystal's structure and ground state.", "The crystal's relaxation moved far from the starting structure."]}, "run_times": {"this_property": ["Our DFT code, r²SCAN+rVV10 single point with density of states (4 atoms, 8×8×8 k-mesh, 14×14×14 k-mesh for the density of states): 26 s on 4 vCPUs (AMD EPYC)."]}}